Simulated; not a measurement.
{"formula": "PdSbTe", "space_group": "P2_13", "property": "phonon-limited electrical resistivity", "method": {"name": "Harmonic phonons and their coupling to the electrons by linear response in PBEsol, with spin–orbit coupling, and then the Boltzmann equation, whose result our own script scales to the converged plasma energy", "program": "dft", "known_error": "In our tests on 16 heavy metals it gave 0.6 to 1.3 times the measured resistivities, and typically 0.85 times."}, "notes": ["The mesh of phonons stands for a supercell 11 Å wide. The electrons' smearing of 0.4 eV, with which the phonons were calculated, can hide a weak charge-density wave. For the sums over the Fermi surface, the phonons and their coupling were interpolated onto a much denser mesh.", "The wire is a square one along an edge of the cubic cell, whose walls scatter every electron diffusely. Wires in other directions may differ: in our two tests on cubic metals, they gave up to 7% more in NiAl, and about twice as much in ReO₃.", "In our tests on 19 superconductors, which were without spin–orbit coupling, λ in PBEsol missed the value inferred from experiment by a factor of 1.4 on average.", "It's in PBEsol since we don't run r²SCAN's linear response with spin–orbit coupling."], "caution": "Some of these results are doubtful; see the notes after them.", "values": {"resistivity_300K_microohm_cm": 30, "resistivity_rise_300K_percent_per_K": 0.35, "resistivity_77K_microohm_cm": 6.0, "resistivity_of_8nm_wire_along_best_of_three_axes_300K_microohm_cm": 63, "current_weighted_mean_free_path_300K_nm": 7.3, "drude_lifetime_300K_fs": 11, "electronic_thermal_conductivity_by_wiedemann_franz_300K_W_per_m_K": 24, "plasma_energy_eV": 3.8, "root_mean_square_fermi_speed_1e6_m_per_s": 0.54, "states_of_both_spins_at_fermi_level_per_eV_per_atom": 0.43, "electron_phonon_coupling_lambda": 0.37, "transport_electron_phonon_coupling": 0.37, "phonon_energy_below_which_half_of_the_transport_coupling_lies_meV": 10, "phonon_energy_below_which_half_of_the_resistivity_at_77K_lies_meV": 9.4}, "structure": {"cell": {"a": 6.61}, "sites": [["Pd", "4a", 0.2453, 0.2453, 0.2453], ["Sb", "4a", 0.6239, 0.6239, 0.6239], ["Te", "4a", 0.8753, 0.8753, 0.8753]], "relaxed_in": "r²SCAN", "starting_structure": "a measured one from the Crystallography Open Database"}, "ground_state": {"method": "r²SCAN", "program": "dft", "energy_above_hull_meV_per_atom": 0, "magnetic_order": "none"}, "notes_on_the_results": {"notes": ["The values aren't for the structure given, but for the one to which it relaxes again in PBEsol without spin–orbit coupling, where its volume is 3.6% smaller.", "In μΩ cm, the resistivity is 1207 times the transport coupling, λ_tr, over the square of the plasma energy in eV, times 0.98 for how fully 300 K excites the phonons, and times 0.98 for the rest: the current favours the states that scatter least, and the bands change within kT of the Fermi level. The rise with temperature and the value at 77 K are by Ziman's formula, which at 77 K lay 10 to 80% above the full Boltzmann equation in our tests.", "The mean free path isn't scaled to the converged plasma energy, and its convergence with the mesh for the Fermi surface wasn't checked. With an eighth of the points on the mesh for the Fermi surface, the resistivity comes out 2% lower, and the wire's differs by 1%. The full mesh's density of states is within 3% of the converged one. The phonons' own mesh wasn't refined. At q = (0.5, 0, 0) and q = (0.5, 0.5, 0.5) in the reciprocal axes of the cell that is given, where a distortion would double the primitive cell, the phonons are merely interpolated, so an instability there could be missed."]}, "run_times": {"this_property": ["PBEsol single point, 2 runs (12 atoms): 7 s (32 k-points) and 22 s (432 k-points) on 4 vCPUs (AMD EPYC).", "PBEsol relaxation (12 atoms, 128 k-points, 5 steps): 23 s on 4 vCPUs (AMD EPYC).", "PBEsol+SOC DFPT electron–phonon coupling with its ground state, Boltzmann resistivity and Eliashberg equations (12 atoms, 108 k-points, 4-point q-mesh, 2,048-point fine k- and q-mesh): 45 min on 60 vCPUs (AMD EPYC).", "Together these used 46 vCPU-hours."]}}